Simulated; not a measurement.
{"series": "Responses to fields and strains: AlN with 8 X on cation sites, in a cell of 48 formula units, as a film at -3% strain", "what_changes": "the element X", "about": "These values are gathered from the members' own records, and the series may have further members that aren't given here. A pair of members is compared in the methods that have both. The methods disagree on it if two put it in opposite orders, each by more than any stated margin, and it's otherwise too close to tell if one is within that margin. Signs are counted likewise. A percentage is null where the mean size is within the margin. Agreement between methods doesn't show that they're right.", "quantities": [{"quantity": "the wurtzite phase's static permittivity along c", "methods_and_checks": ["DFT, for one domain at 0 K, from structures that the learned potential PET-MAD proposed. Each functional has its own relaxations. Against measurements, the static permittivity of stress-free cells in r²SCAN+rVV10 had errors of −35 to +15% (9 values) in AlN and its alloys."], "members": [{"member": "Sc", "r²SCAN+rVV10": 9.88, "r²SCAN": 9.92, "PBEsol": 10.5, "LDA": 10.27}, {"member": "B", "note": "Its own record lists a doubt. The wurtzite phase's ions don't respond linearly to strains of ±0.5% in r²SCAN+rVV10, so its linear values may hold only for much smaller ones.", "r²SCAN+rVV10": 11.3, "r²SCAN": 11.01, "PBEsol": 12.08, "LDA": 10.46}, {"member": "Y", "r²SCAN+rVV10": 10.56, "r²SCAN": 10.61, "PBEsol": 11.19, "LDA": 10.95}, {"member": "Gd", "r²SCAN+rVV10": 10.78, "r²SCAN": 10.83, "PBEsol": 11.41, "LDA": 11.18}, {"member": "La", "r²SCAN+rVV10": 13.02, "r²SCAN": 13.09, "PBEsol": 13.91, "LDA": 13.67}, {"member": "Lu", "r²SCAN+rVV10": 9.82, "r²SCAN": 9.86, "PBEsol": 10.42, "LDA": 10.18}, {"member": "In", "r²SCAN+rVV10": 9.27, "r²SCAN": 9.32, "PBEsol": 9.87, "LDA": 9.58}], "agreement": {"margin": 0.05, "all methods": {"on_each_member's_sign": {"agree": 7, "disagree": 0}, "on_each_pair's_order": {"agree": 19, "disagree": 2}}, "r²SCAN against r²SCAN+rVV10": {"on_each_member's_sign": {"agree": 7, "disagree": 0}, "on_each_pair's_order": {"agree": 21, "disagree": 0}, "mean_difference": 0.00143, "mean_absolute_difference_as_percent_of_the_mean_size": 0.8, "mean_absolute_difference_in_changes_between_members_as_percent_of_their_mean_size": 7.3}, "PBEsol against r²SCAN+rVV10": {"on_each_member's_sign": {"agree": 7, "disagree": 0}, "on_each_pair's_order": {"agree": 21, "disagree": 0}, "mean_difference": 0.679, "mean_absolute_difference_as_percent_of_the_mean_size": 6.4, "mean_absolute_difference_in_changes_between_members_as_percent_of_their_mean_size": 8.2}, "LDA against r²SCAN+rVV10": {"on_each_member's_sign": {"agree": 7, "disagree": 0}, "on_each_pair's_order": {"agree": 19, "disagree": 2}, "mean_difference": 0.237, "mean_absolute_difference_as_percent_of_the_mean_size": 4.5, "mean_absolute_difference_in_changes_between_members_as_percent_of_their_mean_size": 31.0}}}, {"quantity": "the wurtzite phase's e33, in C/m²", "methods_and_checks": ["DFT, for one domain at 0 K, from structures that the learned potential PET-MAD proposed. Each functional has its own relaxations. Against measurements, the constants e of stress-free cells in r²SCAN+rVV10 had errors of −13 to +24% (14 values) in AlN and its alloys."], "members": [{"member": "Sc", "r²SCAN+rVV10": 1.22, "r²SCAN": 1.17, "PBEsol": 1.25, "LDA": 1.33}, {"member": "B", "note": "Its own record lists a doubt. The wurtzite phase's ions don't respond linearly to strains of ±0.5% in r²SCAN+rVV10, so its linear values may hold only for much smaller ones.", "r²SCAN+rVV10": -0.43, "r²SCAN": -0.23, "PBEsol": -0.77, "LDA": 0.24}, {"member": "Y", "r²SCAN+rVV10": 1.16, "r²SCAN": 1.11, "PBEsol": 1.21, "LDA": 1.27}, {"member": "Gd", "r²SCAN+rVV10": 1.0, "r²SCAN": 0.95, "PBEsol": 1.06, "LDA": 1.11}, {"member": "La", "r²SCAN+rVV10": 0.76, "r²SCAN": 0.69, "PBEsol": 0.9, "LDA": 0.97}, {"member": "Lu", "r²SCAN+rVV10": 1.13, "r²SCAN": 1.08, "PBEsol": 1.16, "LDA": 1.22}, {"member": "In", "r²SCAN+rVV10": 0.91, "r²SCAN": 0.87, "PBEsol": 0.93, "LDA": 0.99}], "agreement": {"margin": 0.015, "all methods": {"on_each_member's_sign": {"agree": 6, "disagree": 1}, "on_each_pair's_order": {"agree": 21, "disagree": 0}}, "r²SCAN against r²SCAN+rVV10": {"on_each_member's_sign": {"agree": 7, "disagree": 0}, "on_each_pair's_order": {"agree": 21, "disagree": 0}, "mean_difference": -0.0157, "mean_absolute_difference_as_percent_of_the_mean_size": 7.7, "mean_absolute_difference_in_changes_between_members_as_percent_of_their_mean_size": 13.9}, "PBEsol against r²SCAN+rVV10": {"on_each_member's_sign": {"agree": 7, "disagree": 0}, "on_each_pair's_order": {"agree": 21, "disagree": 0}, "mean_difference": -0.00143, "mean_absolute_difference_as_percent_of_the_mean_size": 10.1, "mean_absolute_difference_in_changes_between_members_as_percent_of_their_mean_size": 25.8}, "LDA against r²SCAN+rVV10": {"on_each_member's_sign": {"agree": 6, "disagree": 1}, "on_each_pair's_order": {"agree": 21, "disagree": 0}, "mean_difference": 0.197, "mean_absolute_difference_as_percent_of_the_mean_size": 20.9, "mean_absolute_difference_in_changes_between_members_as_percent_of_their_mean_size": 33.7}}}, {"quantity": "the wurtzite phase's d33 with its plane clamped, in pm/V", "methods_and_checks": ["DFT, for one domain at 0 K, from structures that the learned potential PET-MAD proposed. Each functional has its own relaxations. Against measurements, the constants d of stress-free cells in r²SCAN+rVV10 had errors of −22 to +28% (9 values) in AlN and its alloys."], "members": [{"member": "Sc", "r²SCAN+rVV10": 3.27, "r²SCAN": 3.14, "PBEsol": 3.63, "LDA": 3.69}, {"member": "B", "note": "Its own record lists a doubt. The wurtzite phase's ions don't respond linearly to strains of ±0.5% in r²SCAN+rVV10, so its linear values may hold only for much smaller ones.", "r²SCAN+rVV10": -1.03, "r²SCAN": -0.52, "PBEsol": -2.28, "LDA": 0.56}, {"member": "Y", "r²SCAN+rVV10": 3.28, "r²SCAN": 3.16, "PBEsol": 3.68, "LDA": 3.7}, {"member": "Gd", "r²SCAN+rVV10": 2.79, "r²SCAN": 2.67, "PBEsol": 3.18, "LDA": 3.19}, {"member": "La", "r²SCAN+rVV10": 2.15, "r²SCAN": 1.98, "PBEsol": 2.74, "LDA": 2.8}, {"member": "Lu", "r²SCAN+rVV10": 3.1, "r²SCAN": 2.99, "PBEsol": 3.43, "LDA": 3.45}, {"member": "In", "r²SCAN+rVV10": 2.08, "r²SCAN": 1.99, "PBEsol": 2.26, "LDA": 2.27}], "agreement": {"margin": 0.05, "all methods": {"on_each_member's_sign": {"agree": 6, "disagree": 1}, "on_each_pair's_order": {"agree": 19, "disagree": 0, "too_close_to_tell": 2}}, "r²SCAN against r²SCAN+rVV10": {"on_each_member's_sign": {"agree": 7, "disagree": 0}, "on_each_pair's_order": {"agree": 19, "disagree": 0, "too_close_to_tell": 2}, "mean_difference": -0.0329, "mean_absolute_difference_as_percent_of_the_mean_size": 7.1, "mean_absolute_difference_in_changes_between_members_as_percent_of_their_mean_size": 13.1}, "PBEsol against r²SCAN+rVV10": {"on_each_member's_sign": {"agree": 7, "disagree": 0}, "on_each_pair's_order": {"agree": 20, "disagree": 0, "too_close_to_tell": 1}, "mean_difference": 0.143, "mean_absolute_difference_as_percent_of_the_mean_size": 19.8, "mean_absolute_difference_in_changes_between_members_as_percent_of_their_mean_size": 37.0}, "LDA against r²SCAN+rVV10": {"on_each_member's_sign": {"agree": 6, "disagree": 1}, "on_each_pair's_order": {"agree": 20, "disagree": 0, "too_close_to_tell": 1}, "mean_difference": 0.574, "mean_absolute_difference_as_percent_of_the_mean_size": 22.7, "mean_absolute_difference_in_changes_between_members_as_percent_of_their_mean_size": 29.6}}}, {"quantity": "the wurtzite phase's thickness coupling kt², in %", "methods_and_checks": ["DFT, for one domain at 0 K, from structures that the learned potential PET-MAD proposed. Each functional has its own relaxations. Against measurements, the coupling of stress-free cells in r²SCAN+rVV10 had errors of −4 to +94% (7 values) in AlN and its alloys."], "members": [{"member": "Sc", "r²SCAN+rVV10": 4.3, "r²SCAN": 4.0, "PBEsol": 4.7, "LDA": 5.1}, {"member": "B", "note": "Its own record lists a doubt. The wurtzite phase's ions don't respond linearly to strains of ±0.5% in r²SCAN+rVV10, so its linear values may hold only for much smaller ones.", "r²SCAN+rVV10": 0.4, "r²SCAN": 0.1, "PBEsol": 1.6, "LDA": 0.1}, {"member": "Y", "r²SCAN+rVV10": 3.9, "r²SCAN": 3.6, "PBEsol": 4.3, "LDA": 4.6}, {"member": "Gd", "r²SCAN+rVV10": 2.8, "r²SCAN": 2.6, "PBEsol": 3.2, "LDA": 3.5}, {"member": "La", "r²SCAN+rVV10": 1.4, "r²SCAN": 1.2, "PBEsol": 2.0, "LDA": 2.2}, {"member": "Lu", "r²SCAN+rVV10": 3.9, "r²SCAN": 3.6, "PBEsol": 4.1, "LDA": 4.5}, {"member": "In", "r²SCAN+rVV10": 2.3, "r²SCAN": 2.1, "PBEsol": 2.4, "LDA": 2.6}], "agreement": {"margin": 0.15, "all methods": {"on_each_member's_sign": {"agree": 6, "disagree": 0, "too_close_to_tell": 1}, "on_each_pair's_order": {"agree": 20, "disagree": 0, "too_close_to_tell": 1}}, "r²SCAN against r²SCAN+rVV10": {"on_each_member's_sign": {"agree": 6, "disagree": 0, "too_close_to_tell": 1}, "on_each_pair's_order": {"agree": 20, "disagree": 0, "too_close_to_tell": 1}, "mean_difference": -0.257, "mean_absolute_difference_as_percent_of_the_mean_size": 9.5, "mean_absolute_difference_in_changes_between_members_as_percent_of_their_mean_size": 3.3}, "PBEsol against r²SCAN+rVV10": {"on_each_member's_sign": {"agree": 7, "disagree": 0}, "on_each_pair's_order": {"agree": 20, "disagree": 0, "too_close_to_tell": 1}, "mean_difference": 0.471, "mean_absolute_difference_as_percent_of_the_mean_size": 17.4, "mean_absolute_difference_in_changes_between_members_as_percent_of_their_mean_size": 22.4}, "LDA against r²SCAN+rVV10": {"on_each_member's_sign": {"agree": 6, "disagree": 0, "too_close_to_tell": 1}, "on_each_pair's_order": {"agree": 20, "disagree": 0, "too_close_to_tell": 1}, "mean_difference": 0.514, "mean_absolute_difference_as_percent_of_the_mean_size": 22.1, "mean_absolute_difference_in_changes_between_members_as_percent_of_their_mean_size": 24.0}}}, {"quantity": "the wurtzite phase's C33, in GPa", "methods_and_checks": ["DFT, for one domain at 0 K, from structures that the learned potential PET-MAD proposed. Each functional has its own relaxations. Against measurements, the stiffness of stress-free cells in r²SCAN+rVV10 had errors of −16 to +14% (19 values) in AlN and its alloys."], "members": [{"member": "Sc", "r²SCAN+rVV10": 372.0, "r²SCAN": 371.0, "PBEsol": 346.0, "LDA": 360.0}, {"member": "B", "note": "Its own record lists a doubt. The wurtzite phase's ions don't respond linearly to strains of ±0.5% in r²SCAN+rVV10, so its linear values may hold only for much smaller ones.", "r²SCAN+rVV10": 416.0, "r²SCAN": 431.0, "PBEsol": 339.0, "LDA": 436.0}, {"member": "Y", "r²SCAN+rVV10": 352.0, "r²SCAN": 351.0, "PBEsol": 328.0, "LDA": 343.0}, {"member": "Gd", "r²SCAN+rVV10": 357.0, "r²SCAN": 355.0, "PBEsol": 333.0, "LDA": 348.0}, {"member": "La", "r²SCAN+rVV10": 354.0, "r²SCAN": 350.0, "PBEsol": 330.0, "LDA": 347.0}, {"member": "Lu", "r²SCAN+rVV10": 364.0, "r²SCAN": 363.0, "PBEsol": 340.0, "LDA": 355.0}, {"member": "In", "r²SCAN+rVV10": 438.0, "r²SCAN": 435.0, "PBEsol": 412.0, "LDA": 434.0}], "agreement": {"margin": 1.5, "all methods": {"on_each_member's_sign": {"agree": 7, "disagree": 0}, "on_each_pair's_order": {"agree": 16, "disagree": 2, "too_close_to_tell": 3}}, "r²SCAN against r²SCAN+rVV10": {"on_each_member's_sign": {"agree": 7, "disagree": 0}, "on_each_pair's_order": {"agree": 20, "disagree": 0, "too_close_to_tell": 1}, "mean_difference": 0.429, "mean_absolute_difference_as_percent_of_the_mean_size": 1.0, "mean_absolute_difference_in_changes_between_members_as_percent_of_their_mean_size": 15.6}, "PBEsol against r²SCAN+rVV10": {"on_each_member's_sign": {"agree": 7, "disagree": 0}, "on_each_pair's_order": {"agree": 19, "disagree": 1, "too_close_to_tell": 1}, "mean_difference": -32.1, "mean_absolute_difference_as_percent_of_the_mean_size": 8.5, "mean_absolute_difference_in_changes_between_members_as_percent_of_their_mean_size": 41.6}, "LDA against r²SCAN+rVV10": {"on_each_member's_sign": {"agree": 7, "disagree": 0}, "on_each_pair's_order": {"agree": 19, "disagree": 1, "too_close_to_tell": 1}, "mean_difference": -4.29, "mean_absolute_difference_as_percent_of_the_mean_size": 2.6, "mean_absolute_difference_in_changes_between_members_as_percent_of_their_mean_size": 27.2}}}]}